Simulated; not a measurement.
{"formula": "TiSe", "space_group": "Pnma", "property": "a calculation that gave no result", "of": {"calculation": "the phonons' Boltzmann equation", "settings": {"functional": "r2SCAN", "temperature": 300, "grain": 100}}, "method": {"name": "the phonons' Boltzmann equation, for the crystal as relaxed in r²SCAN", "program": "dft"}, "notes": ["The remaining notes are on the crystal's structure and ground state.", "A real form can lie above another if it is made at high pressure or temperature. DFT can also misrank two forms, as r²SCAN puts rutile above anatase, and hcp Co above bcc."], "caution": "The crystal's structure or ground state is in some doubt; see the notes after the results.", "structure": {"cell": {"a": 6.44, "b": 3.496, "c": 6.241}, "sites": [["Ti", "4c", 0.0058, 0.25, 0.192], ["Se", "4c", 0.2164, 0.25, 0.5834]], "relaxed_in": "r²SCAN", "starting_structure": "a measured one from the Crystallography Open Database"}, "ground_state": {"method": "r²SCAN", "program": "dft", "energy_above_hull_meV_per_atom": 13, "magnetic_order": "antiferromagnetic"}, "notes_on_the_results": {"notes": ["The conductivity isn't settled, since in 2 of the first 2 pairs of displaced supercells the electrons settled with other magnetic moments than the crystal's at rest. The supercells have other k-points and another smearing than the ground state, which can change a metal's moments too.", "The remaining notes are on the crystal's structure and ground state.", "The crystal lies 13 meV per atom above another structure of this formula, one built by analogy with a form of TiS, in space group P-6m2.", "DFT often gives a metal weak moments that the real one lacks, so this one's may not be real."]}, "run_times": {"this_calculation": ["Drawing of randomly displaced supercells: 1 s on 4 vCPUs (Intel Xeon).", "r²SCAN single point, with its SCF unconverged (40 atoms, 3×3×3 k-mesh, spin-polarised): 9.1 min on 16 vCPUs (AMD EPYC).", "r²SCAN single point (40 atoms, 3×3×3 k-mesh, spin-polarised): 10 min on 32 vCPUs (AMD EPYC).", "r²SCAN single point, 3 runs (spin-polarised): from 7.7 min (24 atoms, 48 k-points) to 12 min (40 atoms, 3×3×3 k-mesh) on 16 vCPUs (AMD EPYC), summing to 30 min.", "Together these used 16 vCPU-hours."]}}